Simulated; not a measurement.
{"formula": "Ba5(AsO4)3S", "space_group": "P2_1/m", "property": "effective masses", "method": {"name": "r²SCAN without spin–orbit coupling or phonons, as the bare bands' conductivity masses, averaged over each edge's carriers at 300 K", "program": "The DFT code and BoltzTraP2 26.3.1"}, "notes": ["A carrier's mass is the harmonic mean over directions.", "The distance to the next band is the least at one k-point, among the states within 0.1 eV of the edge.", "A density-of-states mass is that of one band with both spins which would hold as many carriers.", "The moments are held in their order, which a real crystal may have lost at 300 K. Another order, even of nearly the same energy, can halve or double a heavy mass.", "Values are capped at 50 mₑ. A heavier mass is only rough, and the interpolation's noise can make it far too light.", "Coordinates of k are in the reciprocal axes of the conventional cell.", "The remaining notes are on the crystal's structure and ground state.", "Where the moments lie on non-metals, the gap in r²SCAN can be far narrower than a hybrid functional's.", "r²SCAN can choose the wrong magnetic order, or give one to a crystal that really has none."], "caution": "Some of these results are doubtful; see the notes after them.", "values": {"electron_mass_mₑ": 6.6, "electron_masses_by_direction_mₑ": {"along a": 3.1, "along b": 7.8, "normal to the ab plane": "over 50"}, "electron_density_of_states_mass_mₑ": 4.0, "effective_density_of_conduction_states_at_300_K_per_cm3": 2e+20, "conduction_bottom_at": "zone-boundary point k = (0.5, 0, −0.5)", "distance_to_the_next_conduction_band_of_its_spin_eV": 0.0, "distance_to_the_conduction_bottom_of_the_other_spin_eV": 3.48, "hole_mass_mₑ": 1.9, "hole_masses_by_direction_mₑ": {"along b": 0.63, "at 4° from a": "over 50", "at 4° from the normal to the ab plane": "over 50"}, "hole_density_of_states_mass_mₑ": 3.4, "effective_density_of_valence_states_at_300_K_per_cm3": 1.6e+20, "valence_top_at": "zone-boundary point k = (0, 0, 0.5)", "distance_to_the_next_valence_band_of_its_spin_eV": 0.21, "distance_to_the_valence_top_of_the_other_spin_eV": 0.33}, "structure": {"cell": {"a": 10.43, "b": 7.821, "c": 10.609, "beta": 119.07}, "sites": [["Ba", "2e", 0.0247, 0.25, 0.2625], ["Ba", "2e", 0.2499, 0.25, 0.9953], ["Ba", "2e", 0.7434, 0.25, 0.7518], ["Ba", "4f", 0.3314, 0.0015, 0.6669], ["As", "2e", 0.4113, 0.25, 0.3744], ["As", "2e", 0.6365, 0.25, 0.0321], ["As", "2e", 0.9629, 0.25, 0.5888], ["O", "2e", 0.1483, 0.25, 0.6664], ["O", "2e", 0.3367, 0.25, 0.485], ["O", "2e", 0.5202, 0.25, 0.8521], ["O", "2e", 0.5408, 0.25, 0.1239], ["O", "2e", 0.5971, 0.25, 0.4696], ["O", "2e", 0.8808, 0.25, 0.4055], ["O", "4f", 0.0985, 0.574, 0.3643], ["O", "4f", 0.2527, 0.5758, 0.9149], ["O", "4f", 0.361, 0.0753, 0.2667], ["S", "2a", 0, 0, 0]], "relaxed_in": "r²SCAN", "starting_structure": "a calculated one from the Materials Project"}, "ground_state": {"method": "r²SCAN", "program": "dft", "energy_above_hull_meV_per_atom": 64, "magnetic_order": "ferromagnetic", "kind_of_order_is_decided_in_this_method": false}, "notes_on_the_results": {"notes": ["Electrons, whose edge lies at the zone-boundary point k = (0.5, 0, −0.5): 3.13 mₑ along a, 7.81 along b and 100 normal to the ab plane, with a harmonic mean of 6.56. Their density-of-states mass, that of one band with both spins which would hold as many carriers as all their valleys do, is 3.96 mₑ. At the edge's own wavevector, the next band of its spin lies 0.22 eV higher. Among the states within 0.1 eV of the edge, that vertical distance falls to zero. The other spin's edge lies about 3.48 eV higher.", "The valence band comes within 0.02 eV of its top at the zone-boundary point k = (0.5, 0, −0.5) too.", "Holes, whose edge lies at the zone-boundary point k = (0, 0, 0.5): 0.63 mₑ along b, 300 at 4° from a and 2300 at 4° from the normal to the ab plane, with a harmonic mean of 1.88. Their band comes within 0.02 eV of that edge at the zone-boundary point k = (0.5, 0, −0.5), where the gap counts as direct. Their density-of-states mass, that of one band with both spins which would hold as many carriers as all their valleys do, is 3.43 mₑ. At the edge's own wavevector, the next band of its spin lies 0.35 eV lower. Among the states within 0.1 eV of the edge, that vertical distance falls to about 0.21 eV. The other spin's edge lies about 0.33 eV lower.", "The gap of these bands, 0.56 eV, is well under HSE06's, 1.45, so their edges may be other states than the real ones, or have other shapes.", "The remaining notes are on the crystal's structure and ground state.", "The crystal's relaxation began in space group P6_3/m with 42 atoms in the primitive cell, and didn't keep that symmetry.", "The magnetic order is undecided, since the lowest states are too close to rank with confidence."], "on_the_method": {"known_error": "We have no test on magnets or on bands as narrow as its electrons', whose masses depend strongly on the functional, and whose real carriers often hop as small polarons."}}, "run_times": {"this_property": ["r²SCAN single point with band energies, 8 runs (42 atoms, 48 k-points, spin-polarised): from 44 s (bands at 1 k-point) to 3.7 min (bands at 160 k-points) on 16 vCPUs (AMD EPYC), summing to 21 min.", "BoltzTraP2, band interpolation and Boltzmann transport (42 atoms, 6 bands, 440 irreducible k-points): 3 s on 4 vCPUs (AMD EPYC).", "Together these used 5.7 vCPU-hours."]}}